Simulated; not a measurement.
{"formula": "Na2PaPo3", "space_group": "C2/m", "property": "relaxed structure and formation energy", "method": {"name": "r²SCAN+rVV10", "program": "dft", "known_error": "On compounds of Pa to Cm in our tests, with or without rVV10, it missed over 50 measured formation enthalpies by 0.07 to 0.08 eV per atom and 147 volumes by 2.2% on average."}, "notes": ["A learned potential took the relaxation's first steps, and DFT finished it. No distortion of lower symmetry was looked for, except any that an order of spins or orbitals brings, so the crystal may be unstable against one.", "The values with spin–orbit coupling rest on a further run, with no atom moved and the spins started along c. All the others leave it out. With Pa to Cm we haven't tested the coupling's effect on the formation energy against measurement, and it can differ much between functionals and between programs.", "The hull is built from a list of measured and predicted phases of these elements, in the same method. Most of those were relaxed by a learned potential and then loosely by DFT, which in a few left the potential's cell as it was.", "In our tests the cohesive energies of Th to Cm missed by up to 1 eV per atom.", "Without spin–orbit coupling, which lowers free atoms of Tl, Pb, Bi and Po, the cohesive energy is too high.", "The density takes Po's mass number as 209.", "A label such as Na1 counts that element's sites, in the structure's order.", "Our list of phases has no other structure of this formula, so none was compared.", "Nearly all the compounds of Po from which the hull is built are copies of like elements' compounds, so a missing competing phase is likelier than usual.", "Few compounds of Pa have been made, so a missing competing phase is likelier than usual.", "A partly filled 5f shell has several states in r²SCAN, and a calculation can end in one that is up to 0.1 eV per atom above the lowest, with another gap and another ranking of the magnetic orders.", "The moments on protactinium are the spins alone, without the orbital moment, which opposes the spin and is usually as large or larger. The real moments on protactinium, and their order, may be quite different, or they may vanish.", "With moments on an open 5f shell, the gap in r²SCAN+rVV10 was typically one to two thirds of HSE06's in our tests, both without spin–orbit coupling, which may narrow them.", "With spin–orbit coupling a gap in r²SCAN+rVV10 is usually too narrow, so it needn't be nearer the real one than the gap without.", "r²SCAN+rVV10 can choose the wrong magnetic order, or give one to a crystal that really has none."], "structure": {"cell": {"a": 7.967, "b": 13.809, "c": 7.99, "beta": 109.5}, "sites": [["Na", "2a", 0, 0, 0], ["Na", "2d", 0, 0.5, 0.5], ["Na", "4g", 0, 0.3373, 0], ["Pa", "4h", 0, 0.1673, 0.5], ["Po", "4i", 0.2347, 0, 0.7412], ["Po", "8j", 0.2463, 0.173, 0.2593]], "relaxed_in": "r²SCAN+rVV10", "before_relaxation": {"source": "a guess, made by putting other elements into another crystal's structure, with its cell estimated from like compounds, by learned potentials and a fit to DFT's volumes", "space_group": "C2/m", "cell": {"a": 7.987, "b": 13.826, "c": 8.143, "beta": 109.13}, "sites": [["Na", "2a", 0, 0, 0], ["Na", "2d", 0, 0.5, 0.5], ["Na", "4g", 0, 0.3387, 0], ["Pa", "4h", 0, 0.167, 0.5], ["Po", "4i", 0.232, 0, 0.7385], ["Po", "8j", 0.2461, 0.1743, 0.262]]}}, "values": {"formation_energy_eV_per_atom": -0.891, "energy_above_hull_meV_per_atom": 0, "cohesive_energy_eV_per_atom": 3.63, "band_gap_eV": 0.93, "gap_is_direct": true, "least_direct_gap_eV": 0.93, "density_g_per_cm3": 7.25, "volume_Å3_per_atom": 34.52, "magnetic_order": "antiferromagnetic", "kind_of_order_is_decided_in_this_method": true, "net_moment_μB_per_formula_unit": 0.0, "formation_energy_with_spin_orbit_eV_per_atom": -0.81, "band_gap_with_spin_orbit_eV": 0.7, "dimensions_of_bonding": 3, "is_polar": false, "nearest_neighbours_Å": {"Pa–Po": 3.17, "Na–Po": 3.22}, "neighbours": {"Na1": "6 Po (2 at 3.22 and 4 at 3.34 Å) [octahedron]", "Na2": "6 Po at 3.30 Å [octahedron]", "Na3": "6 Po (2 at 3.25, 2 at 3.30 and 2 at 3.35 Å) [octahedron, angles 86 to 94°]", "Pa": "6 Po (4 at 3.17 and 2 at 3.18 Å) [octahedron]", "Po1": "2 Pa at 3.18 Å and 4 Na (1 at 3.22 and 3 at 3.30 Å)", "Po2": "2 Pa at 3.17 Å and 4 Na at 3.25 to 3.35 Å"}, "lowest_mixture_of_other_formulas": [{"formula": "Na3PaPo4", "space_group": "P2/c", "share_of_atoms": 0.889, "formation_energy_eV_per_atom": -0.858, "structure_is_by_analogy": true}, {"formula": "PaPo2", "space_group": "Immm", "share_of_atoms": 0.083, "formation_energy_eV_per_atom": -0.693, "structure_is_by_analogy": true}, {"formula": "Pa", "share_of_atoms": 0.028}], "energy_above_that_mixture_meV_per_atom": -70}, "notes_on_the_results": {"notes": ["The formation energy is relative to bcc Na, tetragonal Pa and simple cubic Po.", "The relaxed crystal is itself among the listed phases, one built by analogy with a form of Na₂PaTe₃.", "Polonium and protactinium have no stable isotopes, so this crystal is radioactive.", "The band gap is direct, at the zone-boundary point k = (0.5, 0.5, −0.5). The valence bands are as high at the zone-boundary point k = (0, 1, 0), to within 0.01 eV. Here k is in the reciprocal axes of the conventional cell.", "Spin–orbit coupling changes the gap by at most a third, and on average narrows the direct gaps by under a third of the least one, so the bands are taken not to be inverted by it."]}, "run_times": {"relaxation_and_ground_state": ["The learned potential PET-MAD, first guess at the structure, which DFT may not use (12 atoms): 10 s on 4 vCPUs (Intel Xeon).", "r²SCAN+rVV10 single point, 2 runs (12 atoms): 49 s (60 k-points, light settings) and 2.2 min (3×3×3 k-mesh, spin-polarised) on 4 vCPUs (Intel Xeon).", "r²SCAN+rVV10 single point, 14 runs (spin-polarised): from 23 s (24 atoms, 30 k-points, light settings) to 2.4 min (12 atoms, 96 k-points) on 16 vCPUs, summing to 16 min.", "r²SCAN+rVV10 relaxation, 2 runs (12 atoms, 60 k-points, spin-polarised): 8.4 min (10 steps) and 9.1 min (11 steps) on 16 vCPUs (Intel Xeon).", "r²SCAN+rVV10 single point with band energies, 3 runs (12 atoms, spin-polarised): from 41 s (36 k-points, bands at 11 k-points) to 2.3 min (96 k-points, bands at 27 k-points) on 16 vCPUs, summing to 4.6 min.", "r²SCAN+rVV10+SOC single point with band energies, 2 runs (12 atoms, 36 k-points): 7.9 min (bands at 11 k-points) and 36 min (with a search for the band edges over many further k-points) on 16 vCPUs (Intel Xeon).", "Together these used 22 vCPU-hours."]}}